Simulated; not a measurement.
{"formula": "Cd4ZnTe5", "space_group": "R3m", "property": "point defect", "of": {"defect": "Te vacancy", "site": ["Te", "3a", 0, 0, 0.1465]}, "method": {"name": "r²SCAN+rVV10 supercell at one k-point, searched from several starting structures in PBEsol, corrected for its size, and set against HSE06's band edges", "program": "VASP 6.6.1, with our DFT code for the band edges and the permittivity, and pydefect 0.10.1 for the correction", "known_error": "Seven anion vacancies' levels were 0.6 eV from measured ones on average; formation energies were 0.5 eV off for Schottky and Frenkel pairs, nearly all in halides, and a like calculation of neutral oxygen vacancies was 0.8 eV off."}, "notes": ["The remaining notes are on the crystal's structure and ground state.", "Without spin–orbit coupling, a narrow gap in r²SCAN+rVV10 of a compound of Sb, Te, Hg or Tl can be too wide as well as too narrow.", "With spin–orbit coupling a gap in r²SCAN+rVV10 is usually too narrow, so it needn't be nearer the real one than the gap without."], "caution": "Some of these results are doubtful; see the notes after them.", "values": {"host_band_gap_eV": 1.57, "stable_charges": [2, 0, -1], "further_charges_may_be_stable": true, "transition_levels": [{"charges": "+2/0", "above_valence_band_eV": 0.82, "below_conduction_band_eV": 0.75}, {"charges": "0/-1", "above_valence_band_eV": 1.56, "below_conduction_band_eV": 0.02}], "formation_energy_with_fermi_level_at_valence_band_top_eV": {"+2": 0.26, "+1": 1.65, "0": 1.9, "-1": 3.46, "-2": 5.05}, "formation_energy_with_fermi_level_in_mid_gap_eV": 1.83, "growth_for_these_energies": {"favours_the_defect": "most", "chemical_potentials_from_elements_at_0_K_eV": {"Te": -1.03}, "in_equilibrium_with": ["the phases into which the crystal would decompose, in its place", "elemental Cd", "solid CdTe from the Materials Project"]}, "opposite_growth": {"chemical_potentials_from_elements_at_0_K_eV": {"Te": 0.0}, "in_equilibrium_with": ["the phases into which the crystal would decompose, in its place", "elemental Te"], "adds_to_formation_energy_eV": 1.03}, "unpaired_electrons": {"+2": 0, "0": 0, "-1": 1}}, "structure": {"cell": {"a": 4.543, "c": 55.94}, "sites": [["Cd", "3a", 0, 0, 0], ["Cd", "3a", 0, 0, 0.1969], ["Cd", "3a", 0, 0, 0.4015], ["Cd", "3a", 0, 0, 0.5985], ["Zn", "3a", 0, 0, 0.7997], ["Te", "3a", 0, 0, 0.1465], ["Te", "3a", 0, 0, 0.3512], ["Te", "3a", 0, 0, 0.5482], ["Te", "3a", 0, 0, 0.7526], ["Te", "3a", 0, 0, 0.9497]], "relaxed_in": "r²SCAN+rVV10", "starting_structure": "a calculated one from the Alexandria database"}, "ground_state": {"method": "r²SCAN+rVV10", "program": "our DFT code", "energy_above_hull_meV_per_atom": 14, "magnetic_order": "none"}, "notes_on_the_results": {"notes": ["Charges from +2 to −2 were calculated, in a supercell of 70 atoms whose images lie 12.0 Å apart. There, at one mean-value k-point, away from Γ, VASP relaxed 17 defect structures with PBEsol, and then, with r²SCAN+rVV10, the best at each charge that the defect held. A relaxation stops, often at its first step in the second functional, once it is predicted to gain under 4 meV more in the first or 8 meV in the second, and that gain is counted. One that runs out of steps may have up to 50 meV left. The size correction (after Kumagai and Oba) uses a static permittivity of 10.5 to 10.7 by axis. Of three sites it is on the one that is lowest at a charge of +2, by 0.09 and 0.09 eV in PBEsol. Its other charges were started only there, and on another site its levels may differ. Of the five sites that Te has, only three were calculated.", "Aligned by the mean electrostatic potential, HSE06's valence-band top lies 0.23 eV below r²SCAN+rVV10's, and its conduction-band bottom 0.21 eV above r²SCAN+rVV10's, whose gap is 1.14 eV with the supercell's settings. These values leave out spin–orbit coupling, which narrows the ground state's gap by 0.26 eV. Unless it is said below, a deep level stays put while those edges move, so its depth changes by that edge's shift.", "The level (+2/0) takes more than one electron at once (negative U), and there the charge +1 lies 0.57 eV higher.", "At a charge of +2, its 3 nearest Zn (at first 2.73 Å away) move about 0.8 Å outwards, and its nearest Cd (at first 2.82 Å away) moves about 0.75 Å outwards. At a charge of 0, one Cd atom nearby moves 1.4 Å towards the site, and then has 1 Zn at 2.61 Å and 2 Te at 3.00 Å. At a charge of −1, with one unpaired electron and 53% of the atoms' spin on two Zn and one Cd, one Cd atom nearby moves 2.2 Å towards the site, and then has 2 Zn at 2.71 Å and 1 Te at 3.24 Å.", "At a charge of −2 it or the atoms near it can rearrange, but the best such structure that was found misses being stable by 0.02 eV where it comes nearest: one Cd atom nearby moves 2.5 Å, into the empty site, and then has 2 Zn at 2.55 Å.", "These energies put the crystal 14 meV per atom above its competing phases of other formulas, which is within the functional's error, so it is taken as level with them, which narrows the chemical potentials' range or fixes them.", "A separate search, for the crystal's doping limits, found this defect lower, with a formation energy at the valence-band top of 2.95 eV at a charge of −1 and 4.29 eV at −2, though perhaps on another site. So a stable charge or a level may be missing or wrong here.", "The level (0/−1) lies inside r²SCAN's own conduction band, and would leave the gap if it moved with that edge to HSE06's. The level (0/−1) lies so near the conduction-band bottom that the charge −1 may not be stable. Only the nearest neighbours are listed, so longer bonds may be left out."]}, "run_times": {"this_property": ["Our DFT code, r²SCAN single point, 2 runs (10 atoms): 5 s (25 k-points) and 25 s (128 k-points) on 4 vCPUs.", "Our DFT code, r²SCAN single point with band energies (10 atoms, 25 k-points, bands at 35 k-points): 5 s on 16 vCPUs (AMD EPYC).", "Our DFT code, r²SCAN single point with band energies, 2 runs (10 atoms): 9 s (64 k-points, bands at 4 k-points) and 12 s (25 k-points, bands at 7 k-points) on 4 vCPUs (Intel Xeon 6975P-C).", "Our DFT code, HSE06 single point with band energies (10 atoms, 49 k-points, bands at 1 k-point): 85 s on 16 vCPUs (AMD EPYC).", "Our DFT code, r²SCAN DFPT Γ-point phonons, permittivity and Born charges with their ground state (10 atoms, 100 k-points, 200-point k-mesh for the density and further k-points of its own for the field's response): 9 s on one H100 GPU.", "pydefect, finite-size charge corrections, 20 runs: 2 to 4 s each on 4 vCPUs (AMD EPYC), summing to 56 s.", "Its runs, timed or not, include those on the perfect crystal, and any on an element, but not those behind its hull of competing phases."]}}